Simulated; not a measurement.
{"formula": "La5Co2Zn2", "space_group": "Cmce", "property": "relaxed structure and formation energy", "method": {"name": "r²SCAN", "program": "dft", "known_error": "On alloys and other crystals with few anions or none in our tests, it missed measured formation enthalpies by 0.05 eV per atom and volumes by 1.5% on average. Its competing phases and elements may have used any of our builds. Put on one zero, their energies agreed within 0.13 meV per atom in nine of ten, but about one magnetic run in fifty ended in another state."}, "notes": ["A learned potential took the relaxation's first steps, and DFT finished it. No distortion of lower symmetry was looked for, except any that an order of spins or orbitals brings, so the crystal may be unstable against one.", "The hull is built from a list of measured and predicted phases of these elements, in the same method. Most of those were relaxed by a learned potential and then loosely by DFT, which in a few left the potential's cell as it was.", "In our tests the cohesive energies of 22 transition metals missed by 0.4 eV per atom on average, and a compound carries its elements' errors in proportion.", "The states at the Fermi level are averaged over about 0.1 eV.", "A label such as La1 counts that element's sites, in the structure's order.", "The formation energy is relative to double hcp La, ferromagnetic fcc Co (lower in r²SCAN than its usual form) and hcp Zn.", "Our list of phases has no other structure of this formula, so none was compared.", "r²SCAN puts the magnetic metals Cr, Fe and Co too low in energy beside many of their compounds, so one that has been made can seem unstable, most of all where that element is among its competing phases. In our tests, the formation energies of CoSb, Co₂P, Zr₂Co, HfCo₂, FeGe, FeSi and Cr₃Si lay about 0.1 to 0.2 eV per atom above measured ones, but those of Pt's alloys with Cr or Fe (CrPt₃, FePt, FePt₃ and Fe₃Pt) lay about as far below."], "structure": {"cell": {"a": 15.549, "b": 6.738, "c": 8.935}, "sites": [["La", "4a", 0, 0, 0], ["La", "16g", 0.1224, 0.1306, 0.323], ["Co", "8f", 0, 0.1399, 0.6016], ["Zn", "8d", 0.2063, 0, 0]], "relaxed_in": "r²SCAN", "before_relaxation": {"source": "a calculated one from the Alexandria database", "space_group": "Cmce", "cell": {"a": 15.586, "b": 6.895, "c": 8.835}, "sites": [["La", "4a", 0, 0, 0], ["La", "16g", 0.1222, 0.1372, 0.3227], ["Co", "8f", 0, 0.1398, 0.605], ["Zn", "8d", 0.2077, 0, 0]]}}, "values": {"formation_energy_eV_per_atom": -0.057, "energy_above_hull_meV_per_atom": 128, "cohesive_energy_eV_per_atom": 3.62, "band_gap_eV": 0.0, "states_at_fermi_level_per_eV_per_atom": 0.69, "unenhanced_sommerfeld_coefficient_mJ_per_K2_per_mol_of_atoms": 1.62, "density_g_per_cm3": 6.69, "volume_Å3_per_atom": 26.01, "magnetic_order": "none", "dimensions_of_bonding": 3, "is_polar": false, "nearest_neighbours_Å": {"La–Co": 2.59, "La–Zn": 3.21}, "neighbours": {"La1": "2 Co at 2.59 Å (180° apart), 2 Zn at 3.21 Å and 8 La (4 at 3.51 and 4 at 3.57 Å)", "La2": "3 Co (1 at 2.72, 1 at 3.13 and 1 at 3.15 Å), 3 Zn (2 at 3.22 and 1 at 3.29 Å) and 6 La at 3.51 to 3.81 Å", "Co": "7 La (3 at 2.59 to 2.72 and 4 at 3.13 to 3.15 Å) and 1 Co at 2.62 Å", "Zn": "7 La (1 at 3.21, 4 at 3.22 and 2 at 3.29 Å)"}, "shortest_distances_of_other_pairs_Å": {"Zn–Zn": 3.63}, "lowest_mixture_of_other_formulas": [{"formula": "LaCo", "space_group": "P6_3/mmc", "share_of_atoms": 0.444, "formation_energy_eV_per_atom": -0.07, "structure_is_from": "our own calculations"}, {"formula": "La2Zn", "space_group": "I4/mmm", "share_of_atoms": 0.333, "formation_energy_eV_per_atom": -0.242, "structure_is_by_analogy": true}, {"formula": "LaZn", "space_group": "Pm-3m", "share_of_atoms": 0.222, "formation_energy_eV_per_atom": -0.329, "structure_is_from": "the Materials Project"}], "energy_above_that_mixture_meV_per_atom": 128}, "notes_on_the_results": {"notes": ["No lower state came from starting with parallel or opposed spins."]}, "run_times": {"relaxation_and_ground_state": ["The learned potential PET-OMat, first guess at the structure, which DFT may not use (18 atoms): 7 s on 4 vCPUs (Intel Xeon).", "r²SCAN single point (18 atoms, 24 k-points, spin-polarised): 87 s on 4 vCPUs (Intel Xeon).", "r²SCAN single point, 11 runs: from 8 s (18 atoms, 120 k-points, light settings) to 3.0 min (36 atoms, 72 k-points, spin-polarised, light settings) on 16 vCPUs, summing to 10 min.", "r²SCAN relaxation (18 atoms, 96 k-points, 7 steps): 49 s on 16 vCPUs (Intel Xeon).", "r²SCAN single point with band energies (18 atoms, 120 k-points, bands at 98 k-points): 27 s on 16 vCPUs (AMD EPYC).", "Together these used 3.2 vCPU-hours."]}}